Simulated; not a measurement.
{"formula": "MgGeP2", "space_group": "I-42d", "property": "band gap", "method": {"name": "HSE06, without phonons or spin–orbit coupling, but for the values that name the coupling", "program": "dft", "known_error": "In our tests on 150 semiconductors to which it gave 1 to 4 eV, HSE06 missed the measured gap by 0.3 eV on average, and was up to about 1 eV too narrow in ionic ones."}, "values": {"band_gap_eV": 2.1, "gap_type": "direct", "valence_top_at": "Γ", "conduction_bottom_at": "Γ", "least_direct_gap_eV": 2.1, "band_gap_with_spin_orbit_eV": 2.1}, "measured": ["Measured on MgGeP2 (sphalerite, F-43m): band gap 2.0 eV."], "structure": {"cell": {"a": 5.766, "c": 10.611}, "sites": [["Mg", "4a", 0, 0, 0], ["Ge", "4b", 0, 0, 0.5], ["P", "8d", 0.2805, 0.25, 0.125]], "relaxed_in": "r²SCAN", "starting_structure": "a calculated one from the Materials Project"}, "ground_state": {"method": "r²SCAN", "program": "dft", "energy_above_hull_meV_per_atom": 4, "band_gap_eV": 1.73, "magnetic_order": "none"}, "notes_on_the_results": {"notes": ["Spin–orbit coupling doesn't change the gap in r²SCAN on this structure, and so is taken not to change HSE06's."]}, "run_times": {"this_property": ["HSE06 single point with band energies (8 atoms, 75 k-points, bands at 3 k-points): 31 s on 16 vCPUs (AMD EPYC).", "r²SCAN+SOC single point with band energies (8 atoms, 75 k-points, with a search for the band edges): 58 s on 16 vCPUs (Intel Xeon).", "Together these used 24 vCPU-minutes.", "Of these, the runs added for a study of the band edges with spin–orbit coupling used 15 vCPU-minutes."]}}